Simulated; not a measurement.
{"formula": "Rb2HgPo", "space_group": "Fm-3m", "property": "refractive index and optical absorption", "method": {"name": "r²SCAN with spin–orbit coupling, by independent particles, with the shift that would give HSE06's gap without the coupling, and without excitons, local fields or phonons", "program": "dft", "known_error": "In our tests it missed 15 measured gaps of compounds of Tl, Pb or Bi by 0.4 eV on average, mostly too low, and eight refractive indices were 4% too high."}, "notes": ["Each transition is smeared by 0.1 eV, which limits how well an onset is placed.", "The remaining notes are on the crystal's structure and ground state.", "Nearly all the compounds of Po from which the hull is built are copies of like elements' compounds, so a missing competing phase is likelier than usual.", "Without spin–orbit coupling, the gap in r²SCAN+rVV10 of a compound of Pb, Bi or Po can be far wider than the real one, as it is in PbTe and Bi₂Te₃.", "With spin–orbit coupling a gap in r²SCAN+rVV10 is usually too narrow, so it needn't be nearer the real one than the gap without."], "caution": "Some of these results are doubtful; see the notes after them.", "values": {"refractive_index_at_long_wavelengths": 2.73, "electronic_permittivity": 7.48, "refractive_index_at_589_nm": 3.65, "abbe_number": null, "onset_of_direct_absorption_at_1_per_μm_eV": 1.66, "onset_above_band_gap_eV": 0.0, "onset_of_direct_absorption_at_10_per_μm_eV": 1.84, "direct_absorption_at_589_nm_per_μm": 46, "efficiency_of_an_ideal_solar_cell_0.5_μm_thick_by_direct_absorption_percent": 29.5}, "structure": {"cell": {"a": 8.633}, "sites": [["Rb", "8c", 0.25, 0.25, 0.25], ["Hg", "4a", 0, 0, 0], ["Po", "4b", 0.5, 0.5, 0.5]], "relaxed_in": "r²SCAN+rVV10", "starting_structure": "a guess, made by putting other elements into another crystal's structure, with its cell estimated from like compounds, by learned potentials and a fit to DFT's volumes"}, "ground_state": {"method": "r²SCAN+rVV10", "program": "dft", "energy_above_hull_meV_per_atom": 0, "magnetic_order": "none"}, "notes_on_the_results": {"notes": ["Every transition is moved up by 0.19 eV, which without the coupling would make the least direct gap 2.29 eV, as in HSE06. The coupling narrows r²SCAN's least direct gap by 0.63 eV, to 1.47 eV, which the shift makes 1.66 eV. It narrows r²SCAN's band gap by 0.63 eV, and the same change turns the 2.29 eV in HSE06 into 1.66 eV.", "The absorption at 589 nm is rough: near that height above the edge, a sum on this k-mesh without the coupling is up to 40% off the converged absorption. The absorption that is given below without the coupling is the converged one.", "Up to 9 eV, the mean ε₂, smoothed by 0.1 eV, has 5 peaks, of which the lowest in energy and the most prominent are 14 at 2.1 eV, 2.6 at 4.1 eV, 3.6 at 5.8 eV and 4.8 at 6.9 eV.", "Light of 589 nm lies above the direct gap, so the index there is the real part of a complex one, which we haven't tested and which can change fast with the wavelength. The index doesn't rise from 656 nm to 486, where it is 4.29 and 2.84, so it has no Abbe number.", "Sunlight (AM1.5G) offers 23.8 mA/cm² above the band gap of 1.66 eV, of which a film 500 nm thick on a mirror, with no reflection at its front, absorbs 23.6. With only the radiative loss of a perfect absorber with that gap, a film's efficiency would be 29.5%.", "Without the coupling, by the same functional and shift, absorption would reach 1 per μm at 2.35 eV, which is 0.06 eV above its band gap of 2.29 eV; the index at 589 nm would be 3.17; a film's efficiency would be 15.4%."]}, "run_times": {"this_property": ["r²SCAN single point, 2 runs (4 atoms): 3 s (6×6×6 k-mesh) and 5 s (4×4×4 k-mesh) on 4 vCPUs (Intel Xeon).", "r²SCAN single point with band energies, 2 runs (4 atoms, 4×4×4 k-mesh): 5 s (bands at 32 k-points) and 8 s (bands at 13 k-points) on 4 vCPUs (Intel Xeon).", "HSE06 single point with band energies (4 atoms, 4×4×4 k-mesh, bands at 2 k-points): 10 s on 16 vCPUs (Intel Xeon).", "r²SCAN+SOC single point with band energies (4 atoms, 4×4×4 k-mesh, with a search for the band edges over many further k-points): 16 s on 16 vCPUs (Intel Xeon).", "r²SCAN+SOC single point with independent-particle optics (4 atoms, 5×5×5 k-mesh, 30×30×30 k-mesh for the optics, 56 empty bands): 25 min on 16 vCPUs (Intel Xeon).", "r²SCAN single point with independent-particle optics (4 atoms, 5×5×5 k-mesh, 30×30×30 k-mesh for the optics, 28 empty bands): 76 s on 16 vCPUs (Intel Xeon).", "r²SCAN single point with independent-particle optics (4 atoms, 5×5×5 k-mesh, 28 empty bands, k·p interpolation between the k-points): 29 s on 4 vCPUs (Intel Xeon).", "Together these used 7.1 vCPU-hours."]}}